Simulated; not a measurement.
{"formula": "Hf3SiO8", "space_group": "I-42m", "property": "Bader charges", "method": {"name": "r²SCAN, with Bader's analysis of the density", "program": "our DFT code", "known_error": "In our tests on over 100 crystals, our DFT code's and VASP's mean charges of an element differed by 0.01 e in the median, and by about 0.3 e at most, in perchlorates, where our DFT code's match a calculation with all the electrons."}, "notes": ["Sites are numbered by element in the order of the structure's list, and are given only where an element's atoms differ by 0.05 e or more.", "A Bader charge is not an oxidation state: in a salt it's usually smaller, and in an alloy it also counts how the atoms share the space.", "Our own script averages the atoms' charges, and gives any maximum of the density on a bond between two like atoms of a non-metal or metalloid to those atoms.", "The values leave out spin–orbit coupling.", "The remaining notes are on the crystal's structure and ground state.", "The gap in r²SCAN is typically 20 to 30% too narrow, by our tests."], "values": {"mean_charges_e": {"Hf": 2.75, "Si": 3.31, "O": -1.45}, "charges_of_unlike_sites_e": {"Hf1": 2.79, "Hf2": 2.73, "O1": -1.33, "O2": -1.56}, "mean_basin_volumes_Å3": {"Hf": 9.8, "Si": 2.8, "O": 11.8}}, "structure": {"cell": {"a": 4.934, "c": 10.405}, "sites": [["Hf", "2a", 0, 0, 0], ["Hf", "4d", 0, 0.5, 0.25], ["Si", "2b", 0, 0, 0.5], ["O", "8i", 0.19, 0.19, 0.1614], ["O", "8i", 0.2026, 0.2026, 0.4162]], "relaxed_in": "r²SCAN", "starting_structure": "an ordered model of a disordered alloy, made by putting other elements into a structure from the Materials Project or the Crystallography Open Database and relaxing it with the learned potential PET-OMat"}, "ground_state": {"method": "r²SCAN", "program": "our DFT code", "energy_above_hull_meV_per_atom": 58, "magnetic_order": "none"}, "run_times": {"this_property": ["Our DFT code, r²SCAN single point with Bader charges (12 atoms, 288 k-points): 18 s on 4 vCPUs (AMD EPYC)."]}}